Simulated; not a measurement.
{"formula": "Cs6HfS4", "space_group": "P6_3mc", "property": "band gap", "method": {"name": "HSE06, without phonons or spin–orbit coupling", "program": "dft", "known_error": "In our tests HSE06 closed several narrow gaps, of up to 0.3 eV, and an optical one of 0.75 eV. A zero can also be false where the real crystal has a lower symmetry."}, "notes": ["The calculation keeps the crystal's symmetry, so it could miss a gap that needs orbitals or charges to order, or atoms to pair."], "caution": "The crystal's structure or ground state is in some doubt; see the notes after the results.", "structure": {"cell": {"a": 10.906, "c": 8.564}, "sites": [["Cs", "6c", 0.1348, 0.8652, 0], ["Cs", "6c", 0.463, 0.537, 0.3114], ["Hf", "2b", "1/3", "2/3", 0.714], ["S", "2b", "1/3", "2/3", -0.003], ["S", "6c", 0.2138, 0.7862, 0.62]], "relaxed_in": "r²SCAN+rVV10", "starting_structure": "a calculated one from the Alexandria database"}, "values": {"band_gap_eV": 0.0}, "ground_state": {"method": "r²SCAN+rVV10", "program": "dft", "energy_above_hull_meV_per_atom": 60, "band_gap_eV": 0.0, "band_gap_with_spin_orbit_eV": 0.0, "magnetic_order": "none", "kind_of_order_is_decided_in_this_method": false}, "notes_on_the_results": {"notes": ["The remaining notes are on the crystal's structure and ground state.", "A rougher run with a net moment of 2 μB held in the primitive cell lay 5.1 meV per atom lower, so a state with moments probably lies lower."]}, "run_times": {"this_property": ["HSE06 single point with band energies (22 atoms, 3×3×3 k-mesh, bands at 6 k-points): 3.7 min on 32 vCPUs (AMD EPYC)."]}}